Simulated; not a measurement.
{"material": "amorphous SiO₂/largely crystalline HfO₂ with an oxide layer of 50% Ba and 50% Te", "family": "dipole layers between amorphous silica and largely crystalline hafnia", "design": {"dopant": "Te", "codopant": "Ba", "share": 50}, "added_cations_1e14_per_cm2": {"Ba": 3.63, "Te": 3.63}, "method": "Learned potentials made this structure. NEP89 quenched the two films, and PET-MAD relaxed them, and then, with every mass set to 25 u, melted the middle of the stack at 5000 K, held it at 3200 K for 4.5 ps, cooled it to 1400 K in 9 ps and then to 100 K, and relaxed it. r²SCAN at 500 eV (PAW, Γ point, dipole correction) then relaxed it for up to 12 steps, towards 0.12 eV/Å. Atoms tagged 0 stayed where the potentials put them, and those tagged 2 moved as one body. The undoped stacks' and crystalline oxides' values were calculated beforehand in the DFT code, with the same PAW files. A threshold shift is the vacuum step of a blank, which is the same stack with a layer of HfO₂, less this stack's.", "check_against_measurements": "This method missed its check: for six elements, differences between mean shifts were 0.32 V off, where 0.25 was allowed and predicting no change gives 0.44. That supports a large change's direction, and not its size. The other quantities are unchecked. No measured shift was compared for Ba. No measured shift was compared for Te.", "limits": "There is no silicon channel, gate metal or fixed charge, and the layer was put at the interface by hand. The potentials have no explicit long-range electrostatics. PET-MAD's energies favour large dipoles more than r²SCAN's do, so it probably exaggerates differences between layers. The slab's free faces can set its gap. The melt's height is fixed by an assumed volume for each oxide, which the added thickness mostly repeats.", "note": "This is one small glass. Its step scatters from glass to glass by 0.6 to 1.2 V, depending on the layer, so only the mean of many is a prediction. A state's shares are as the DFT code divides it among the atoms, and another division would give other shares.", "zero_of_the_shifts": "The blank only adds HfO₂ to HfO₂, which should shift nothing, yet its vacuum step lies 0.26 ± 0.05 V from that of the stack with no layer, for an unknown cause. So the zero of these shifts is unsure by about that much, and those from the blank were mostly more negative than the measured ones.", "threshold_shift_of_all_cells_V": {"mean": -1.042, "standard_error": 0.08, "cells": 127, "mean_from_the_stack_with_no_layer": -0.766}, "r2SCAN": {"vacuum_step_hafnia_less_silica_eV": -1.628, "slab_gap_eV": 2.824, "highest_filled_state_shares": {"O": 0.94, "Si": 0.04, "Hf": 0.0, "Ba": 0.02, "Te": 0.0}, "lowest_empty_state_shares": {"O": 0.44, "Si": 0.02, "Hf": 0.02, "Ba": 0.01, "Te": 0.5}, "threshold_shift_V": 0.01, "largest_force_left_eV_per_angstrom": 0.073, "dopants": {"Ba": {"effective_coordination_number": 5.87, "oxygen_bond_angstrom": 2.702, "share_of_its_oxygens_on_Si": 0.62, "share_of_its_oxygens_on_Hf": 0.38}, "Te": {"effective_coordination_number": 3.24, "oxygen_bond_angstrom": 1.926, "share_of_its_oxygens_on_Si": 0.47, "share_of_its_oxygens_on_Hf": 0.47}}, "Si_O_Si_bridges": 40, "oxygens_on_one_Si": 16, "O_O_bonds": 0}, "structure_from_the_learned_potentials": {"cell_angstrom": [10.5, 10.5, 30.0], "elements": "O O O O O O Si Si O Si Si O Si Si O O O Si O O O O O Si O Si O O O O O O Si O O Si Si Si O Si O O O O Si O O O Si O O Si Si Si O Si O O O Si O Si O O O Si O O O Si O O O Hf O Hf O O Hf O O O O O Hf Hf O O O O O O Hf O Hf O O O O Hf O O O O O O Hf Hf Hf Hf O O Hf O O O Hf Hf O O O Hf O O O Hf Hf Hf O Hf O O O Hf Hf O O Hf O O O O O Hf Ba O O O O O Ba Ba O Ba Te O O O Te Te O O Te O", "tags": "01001011010111000000111110000110010111011001010100001110001000111111111121122112221212221211211211112221111212112222212221212222212112111211211111111111111111111111", "positions_angstrom": [[6.141, 8.973, 7.404], [8.279, 5.507, 12.564], [9.391, 1.949, 9.164], [10.166, 5.298, 6.358], [1.026, 7.77, 9.895], [6.963, 2.756, 8.516], [8.345, 3.188, 9.268], [4.875, 7.115, 17.674], [1.742, 6.793, 5.586], [4.568, 8.75, 10.547], [8.683, 5.002, 6.964], [3.08, 2.798, 13.668], [7.324, 4.419, 11.894], [5.936, 1.138, 16.405], [5.403, 3.307, 6.558], [3.148, 7.397, 7.762], [1.824, 9.548, 8.087], [3.17, 6.574, 6.358], [3.683, 3.306, 8.536], [4.172, 9.455, 9.153], [5.923, 9.466, 11.223], [8.923, 2.149, 13.522], [0.485, 8.832, 12.232], [2.71, 3.681, 9.806], [4.925, 7.21, 10.33], [0.199, 6.823, 6.108], [8.494, 9.266, 6.68], [4.538, 7.1, 5.629], [6.724, 8.22, 5.108], [2.668, 2.492, 11.02], [3.831, 8.353, 17.786], [7.877, 6.436, 6.742], [0.592, 8.653, 8.674], [1.257, 4.1, 9.451], [10.077, 9.801, 9.157], [9.039, 0.412, 9.585], [2.051, 8.388, 12.574], [9.709, 8.847, 13.228], [7.638, 0.006, 8.918], [7.346, 9.989, 11.867], [6.749, 10.418, 17.075], [3.407, 5.007, 6.609], [8.854, 4.558, 8.537], [3.306, 8.952, 11.589], [5.357, 8.448, 6.047], [6.696, 3.32, 12.958], [4.016, 9.436, 6.389], [0.894, 1.573, 12.881], [8.147, 7.855, 5.898], [7.968, 3.675, 6.278], [6.979, 1.038, 6.571], [7.304, 10.127, 7.391], [1.989, 2.727, 12.485], [4.991, 5.628, 10.035], [6.776, 0.62, 12.91], [4.506, 4.257, 7.525], [0.11, 7.644, 7.51], [5.345, 5.358, 8.438], [8.537, 0.316, 11.127], [3.329, 9.028, 7.837], [9.567, 7.525, 5.13], [6.842, 2.643, 6.906], [8.2, 3.534, 10.828], [0.103, 1.764, 15.493], [1.361, 4.261, 12.546], [7.326, 1.988, 13.638], [3.604, 4.926, 10.494], [5.874, 2.457, 17.357], [6.134, 5.062, 11.023], [10.224, 1.299, 13.99], [2.416, 8.95, 14.023], [9.908, 5.813, 16.417], [10.336, 3.655, 24.89], [3.395, 9.362, 19.586], [1.46, 8.39, 19.206], [10.335, 10.345, 23.364], [5.085, 9.227, 23.077], [4.523, 6.076, 18.966], [4.962, 6.75, 20.852], [5.084, 6.505, 22.878], [5.086, 3.975, 23.068], [6.833, 3.656, 24.887], [1.617, 3.024, 19.162], [8.585, 9.23, 23.072], [5.245, 1.475, 20.779], [6.835, 5.094, 23.358], [10.337, 6.461, 24.83], [10.333, 1.212, 24.841], [8.914, 5.579, 19.045], [1.584, 9.225, 23.073], [1.501, 5.527, 19.173], [3.341, 5.361, 21.197], [1.584, 7.753, 24.461], [3.657, 2.712, 20.543], [3.196, 4.33, 19.39], [8.586, 3.98, 23.075], [6.88, 0.071, 21.215], [3.344, 0.174, 21.297], [9.626, 2.829, 17.974], [6.708, 9.546, 18.939], [5.093, 1.254, 22.88], [8.585, 6.507, 22.875], [3.332, 8.901, 24.892], [5.366, 8.488, 20.063], [3.185, 7.911, 21.04], [8.098, 8.346, 19.934], [8.194, 6.527, 17.352], [1.585, 2.506, 24.466], [8.613, 6.606, 20.786], [5.084, 7.754, 24.464], [0.154, 0.067, 17.646], [10.324, 5.3, 21.208], [10.337, 5.092, 23.358], [3.336, 6.458, 24.833], [1.589, 6.502, 22.875], [10.333, 8.902, 24.888], [3.335, 10.339, 23.363], [10.043, 9.193, 19.349], [6.834, 6.462, 24.832], [6.835, 8.903, 24.89], [8.586, 1.26, 22.88], [1.664, 1.473, 20.653], [1.587, 3.973, 23.071], [10.271, 7.85, 20.963], [3.336, 3.652, 24.888], [3.336, 5.091, 23.358], [8.584, 7.757, 24.46], [5.086, 2.508, 24.462], [3.338, 1.21, 24.833], [8.492, 1.446, 20.806], [1.581, 1.253, 22.883], [2.026, 6.753, 12.466], [1.801, 5.524, 15.014], [6.835, 10.345, 23.365], [10.386, 4.132, 19.409], [2.198, 0.428, 19.102], [6.425, 7.709, 17.772], [8.585, 2.507, 24.467], [8.498, 0.336, 19.049], [10.438, 0.119, 21.025], [6.839, 1.213, 24.84], [5.04, 0.293, 19.179], [6.906, 2.58, 20.565], [1.492, 6.872, 20.733], [10.474, 5.775, 10.635], [6.739, 4.976, 17.592], [9.875, 7.563, 14.234], [4.627, 6.217, 16.356], [9.362, 8.146, 17.726], [8.205, 8.786, 12.56], [1.429, 7.742, 16.441], [4.099, 0.371, 13.415], [9.798, 10.23, 14.084], [2.39, 1.709, 16.864], [2.777, 5.262, 13.506], [6.772, 5.801, 21.184], [3.793, 3.929, 17.515], [4.513, 0.714, 15.818], [5.418, 4.264, 16.495], [9.312, 5.697, 14.563], [10.157, 2.647, 20.735], [6.857, 1.778, 15.145], [9.253, 1.195, 17.118], [7.667, 6.204, 15.296]]}, "structure_after_r2SCAN": {"cell_angstrom": [10.5, 10.5, 30.0], "elements": "O O O O O O Si Si O Si Si O Si Si O O O Si O O O O O Si O Si O O O O O O Si O O Si Si Si O Si O O O O Si O O O Si O O Si Si Si O Si O O O Si O Si O O O Si O O O Si O O O Hf O Hf O O Hf O O O O O Hf Hf O O O O O O Hf O Hf O O O O Hf O O O O O O Hf Hf Hf Hf O O Hf O O O Hf Hf O O O Hf O O O Hf Hf Hf O Hf O O O Hf Hf O O Hf O O O O O Hf Ba O O O O O Ba Ba O Ba Te O O O Te Te O O Te O", "tags": "01001011010111000000111110000110010111011001010100001110001000111111111121122112221212221211211211112221111212112222212221212222212112111211211111111111111111111111", "positions_angstrom": [[6.141, 8.973, 7.404], [8.324, 5.503, 12.654], [9.391, 1.949, 9.164], [10.166, 5.298, 6.358], [1.009, 7.779, 9.91], [6.963, 2.756, 8.516], [8.349, 3.191, 9.27], [5.055, 7.732, 17.721], [1.742, 6.793, 5.586], [4.61, 8.796, 10.561], [8.683, 5.002, 6.964], [3.105, 2.593, 13.745], [7.37, 4.488, 11.875], [5.948, 1.654, 16.515], [5.403, 3.307, 6.558], [3.148, 7.397, 7.762], [1.824, 9.548, 8.087], [3.17, 6.574, 6.358], [3.683, 3.306, 8.536], [4.172, 9.455, 9.153], [6.038, 9.416, 11.16], [8.802, 2.223, 13.543], [0.644, 9.034, 12.262], [2.768, 3.683, 9.85], [4.853, 7.235, 10.333], [0.199, 6.823, 6.108], [8.494, 9.266, 6.68], [4.538, 7.1, 5.629], [6.724, 8.22, 5.108], [2.728, 2.51, 11.051], [4.008, 8.967, 17.814], [7.877, 6.436, 6.742], [0.592, 8.653, 8.674], [1.32, 4.148, 9.52], [10.077, 9.801, 9.157], [9.047, 0.417, 9.573], [2.162, 8.489, 12.632], [9.834, 9.015, 13.222], [7.638, 0.006, 8.918], [7.391, 10.021, 11.848], [6.832, 10.944, 17.114], [3.407, 5.007, 6.609], [8.854, 4.558, 8.537], [3.429, 9.048, 11.691], [5.357, 8.448, 6.047], [6.608, 3.378, 12.816], [4.016, 9.436, 6.389], [0.782, 1.744, 12.802], [8.147, 7.855, 5.898], [7.968, 3.675, 6.278], [6.979, 1.038, 6.571], [7.304, 10.127, 7.391], [2.074, 2.714, 12.528], [5.035, 5.668, 10.032], [6.756, 0.644, 12.854], [4.506, 4.257, 7.525], [0.11, 7.644, 7.51], [5.345, 5.358, 8.438], [8.569, 0.371, 11.119], [3.329, 9.028, 7.837], [9.567, 7.525, 5.13], [6.842, 2.643, 6.906], [8.253, 3.583, 10.824], [0.08, 2.089, 15.405], [1.536, 4.306, 12.617], [7.207, 2.067, 13.546], [3.711, 4.888, 10.547], [6.299, 3.064, 17.254], [6.279, 5.228, 10.955], [10.178, 1.478, 13.957], [2.514, 8.927, 14.131], [10.017, 6.255, 16.472], [10.485, 4.391, 24.921], [3.533, 10.063, 19.557], [1.621, 9.073, 19.2], [10.483, 11.082, 23.395], [5.234, 9.964, 23.108], [4.702, 6.72, 19.022], [5.11, 7.451, 20.889], [5.233, 7.242, 22.909], [5.234, 4.712, 23.099], [6.982, 4.392, 24.918], [1.785, 3.735, 19.239], [8.733, 9.967, 23.103], [5.384, 2.161, 20.813], [6.984, 5.83, 23.389], [10.486, 7.198, 24.861], [10.481, 1.948, 24.872], [9.053, 6.256, 19.087], [1.733, 9.962, 23.104], [1.681, 6.224, 19.146], [3.479, 6.072, 21.232], [1.733, 8.49, 24.492], [3.809, 3.414, 20.628], [3.38, 4.999, 19.455], [8.734, 4.717, 23.106], [7.016, 0.765, 21.258], [3.478, 0.868, 21.308], [9.926, 3.501, 17.852], [6.855, 10.215, 19.0], [5.241, 1.991, 22.911], [8.734, 7.244, 22.906], [3.481, 9.638, 24.923], [5.512, 9.173, 20.093], [3.335, 8.616, 21.032], [8.279, 9.037, 19.942], [8.355, 7.152, 17.377], [1.734, 3.243, 24.497], [8.783, 7.308, 20.819], [5.233, 8.491, 24.495], [0.223, 0.766, 17.692], [10.502, 6.008, 21.216], [10.486, 5.828, 23.389], [3.484, 7.195, 24.864], [1.738, 7.239, 22.906], [10.482, 9.639, 24.92], [3.484, 11.076, 23.394], [10.21, 9.876, 19.322], [6.983, 7.198, 24.864], [6.984, 9.64, 24.921], [8.735, 1.996, 22.912], [1.815, 2.148, 20.66], [1.736, 4.71, 23.102], [10.439, 8.554, 20.967], [3.485, 4.389, 24.92], [3.485, 5.828, 23.39], [8.733, 8.494, 24.491], [5.235, 3.244, 24.494], [3.486, 1.947, 24.864], [8.618, 2.136, 20.831], [1.73, 1.99, 22.914], [2.09, 6.843, 12.498], [2.027, 5.573, 15.079], [6.984, 11.082, 23.396], [10.539, 4.83, 19.384], [2.333, 1.139, 19.099], [6.602, 8.311, 17.826], [8.734, 3.244, 24.498], [8.604, 1.039, 19.073], [10.581, 0.835, 21.042], [6.988, 1.949, 24.872], [5.2, 0.99, 19.212], [7.032, 3.266, 20.575], [1.652, 7.569, 20.739], [10.492, 5.771, 10.685], [6.936, 5.577, 17.678], [10.059, 7.689, 14.162], [4.795, 6.804, 16.425], [9.582, 8.72, 17.74], [8.321, 8.884, 12.582], [1.643, 7.946, 16.538], [4.261, 0.293, 13.963], [9.872, 10.38, 14.111], [2.316, 2.587, 16.779], [2.883, 5.384, 13.486], [6.932, 6.524, 21.225], [4.12, 4.457, 17.662], [4.409, 1.306, 16.28], [5.656, 4.854, 16.563], [9.343, 5.958, 14.666], [10.224, 3.372, 20.682], [6.55, 1.918, 14.982], [9.333, 1.868, 17.124], [7.776, 6.707, 15.336]]}, "run_times": ["melt and quench of 2 cells with the learned potential PET-MAD, 64 runs (164 atoms): 2,436 to 5,922 s each on 4 vCPUs (AMD EPYC, Intel Xeon).", "r²SCAN relaxation, 127 runs (164 atoms): 134 to 1,048 s each on 16 vCPUs (AMD EPYC, Intel Xeon).", "HSE06 single point, 4 runs (164 atoms): 400 to 877 s each on 16 vCPUs (AMD EPYC, Intel Xeon)."]}